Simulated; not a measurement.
{"formula": "CoTiO3", "space_group": "R-3", "property": "vacancy", "of": {"defect": "Co vacancy", "charge": 0}, "method": {"name": "r²SCAN+U (U = 2.3 eV on Co and 1.4 eV on Ti) supercell, relaxed in a fixed cell", "program": "dft", "known_error": ""}, "notes": ["It is in an antiferromagnetic supercell of 80 atoms that repeats every 10.2 Å.", "With a U, the energy of elemental Co has a shift that is fitted to measured formation enthalpies.", "In the compound the chemical potential of Co is at most its element's, and wherever it is lower, the vacancy costs less by as much.", "Only the neutral defect was calculated, though in a crystal with a gap a charged one may cost less.", "The remaining notes are on the crystal's structure and ground state.", "In our tests on oxides, the gap in r²SCAN with a U missed measured ones by 0.5 eV on average, and was about as often too wide as too narrow.", "r²SCAN+U can choose the wrong magnetic order, or give one to a crystal that really has none."], "caution": "Some of these results are doubtful; see the notes after them.", "values": {"formation_energy_with_its_atom_put_in_its_element_eV": 3.88, "element_as": "Co's fitted energy", "change_of_net_moment_muB": 1.0}, "structure": {"cell": {"a": 5.08, "c": 13.896}, "sites": [["Co", "6c", 0, 0, 0.1432], ["Ti", "6c", 0, 0, 0.3546], ["O", "18f", 0.0183, 0.3719, 0.9208]], "relaxed_in": "r²SCAN+U (U = 2.3 eV on Co and 1.4 eV on Ti)", "starting_structure": "a measured one from the Crystallography Open Database"}, "ground_state": {"method": "r²SCAN+U", "program": "dft", "energy_above_hull_meV_per_atom": 0, "magnetic_order": "antiferromagnetic"}, "notes_on_the_results": {"notes": ["Those differ slightly, which adds to the error of any difference between the runs, and can by itself fail a check.", "Relaxing moves the nearest atoms: 6 O by 0.12 Å outwards on average.", "The crystal's gap in r²SCAN+U is 2.88 eV, and the vacancy leaves 4.0 empty states in it, about 1.2 eV above the valence band, and 2.0 empty states in it, about 1.7 eV above the valence band. Further empty levels lie down to about 0.2 eV under the conduction band.", "If Co's charge in the crystal is +2, as was assumed, its vacancy leaves two holes. A U can hold them on single atoms, so relaxations were started with them on chosen atoms, and with none chosen. In the lowest, they go partly to 2 Co at 3.0 Å from the empty site. The moment within those atoms' spheres is 2.9 μB, against 2.6 in the crystal. Of the three starts, one ended in that state. The start on 1 Co at 3.0 Å and 1 Co at 4.0 Å ended with them partly on 1 Co at 3.0 Å and 1 Co at 4.0 Å, 0.18 eV higher, and with a net moment of 3.0 μB in the cell against the lowest's 1.0. The start with none chosen ended with them partly on 3 Co at 3.0 Å, 0.31 eV higher. No start put a lone hole on a single anion. Other placements may be lower.", "A learned potential (PET-OMat) gave DFT its first guess, and found no other low minimum by pushing the atoms around this vacancy. Two further starting structures for DFT had a new bond between two of the vacancy's anions. Those gave no clearly lower form. Also relaxed: the same site from a starting structure with bonded anions, 1.69 eV higher (its largest move is O's 0.95 Å and its shortest new contact is O–O at 1.47 Å); the same site from a starting structure with bonded anions, 2.25 eV higher (its largest move is O's 0.87 Å and its shortest new contact is O–O at 1.49 Å)."]}, "run_times": {"this_property": ["The learned potential PET-OMat, relaxations of a supercell with a vacancy (79 atoms, 1 defect position): 63 s on 16 vCPUs (AMD EPYC).", "r²SCAN+U relaxation in a fixed cell, 9 runs (2×2×2 k-mesh, spin-polarised): from 93 s (80 atoms, 5 steps) to 5.1 min (79 atoms, 9 steps) on 16 vCPUs (AMD EPYC), summing to 30 min.", "r²SCAN+U single point (20 atoms, 32 k-points, spin-polarised): 12 s on 4 vCPUs (AMD EPYC).", "r²SCAN+U single point, 2 runs (spin-polarised): 8 s (20 atoms, 100 k-points) and 2.2 min (79 atoms, 25 k-points) on 16 vCPUs (AMD EPYC).", "r²SCAN+U relaxation in a fixed cell (79 atoms, 2×2×2 k-mesh, spin-polarised, 10 steps): 17 min on 16 vCPUs (AMD EPYC).", "Together these used 13 vCPU-hours.", "Its runs, timed or not, include those on the perfect crystal, but not any shared ones behind its element's energy."]}}